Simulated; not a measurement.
{"formula": "Mg3As2", "space_group": "P-3m1", "property": "phonon spectrum", "method": {"name": "harmonic phonons by finite displacements in r²SCAN", "program": "The DFT code for the forces and phonopy 4.13 for the interpolation, with our own scripts for the force constants and sums", "known_error": "In our tests of r²SCAN on insulators without moments, the highest optical frequency at Γ, without any longitudinal shift, was typically 1.3% from the measured one (91 crystals) and the entropy at 298 K 1.2% (62), with nine in ten within about 6 and 4%, but one soft polar mode was 30% too low."}, "notes": ["The force constants are from frozen waves at 8 distinct wavevectors, on a superlattice that is at least 13 Å across.", "The LO–TO splitting is from Born charges and ε∞ found by perturbation theory with r²SCAN.", "The optical frequencies at Γ are without the shift of the longitudinal modes.", "The sums over the modes are given whether or not the crystal survives to each temperature, and leave out anharmonicity and thermal expansion.", "An instability between the calculated wavevectors could be missed, as could a weak one to a uniform strain.", "The Debye temperature is that of a Debye spectrum with the same mean frequency, and can lie far from the usual one, which rests on the sound waves.", "The dispersion's lines are in the reciprocal axes of the conventional cell, and run from Γ up to the wave that doubles the primitive cell. A point with * is interpolated, which is least sure for the lowest branches, and can make a real mode imaginary. At ζ = 0 the longitudinal modes have their shift for that direction.", "The remaining notes are on the crystal's structure and ground state.", "A real form can lie above another if it is made at high pressure or temperature. DFT can also misrank two forms, as r²SCAN puts rutile above anatase, and hcp Co above bcc.", "The gap in r²SCAN is typically 20 to 30% too narrow, by our tests."], "caution": "The crystal's structure or ground state is in some doubt; see the notes after the results.", "structure": {"cell": {"a": 4.261, "c": 6.734}, "sites": [["Mg", "1a", 0, 0, 0], ["Mg", "2d", "1/3", "2/3", 0.3579], ["As", "2d", "1/3", "2/3", 0.7669]], "relaxed_in": "r²SCAN", "starting_structure": "a calculated one from the Materials Project"}, "values": {"has_imaginary_modes": false, "highest_frequency_cm-1": 355, "optical_frequencies_at_gamma_cm-1": [113, 113, 134, 134, 163, 166, 248, 276, 276, 284, 292, 292], "highest_longitudinal_frequency_at_gamma_cm-1": 327, "frequencies_at_zone_boundary_cm-1": {"A": [55, 55, 81, 81, 109, 133, 151, 151, 231, 275, 275, 277, 279, 293, 293], "M": [58, 115, 117, 117, 134, 142, 149, 155, 178, 229, 234, 265, 296, 314, 325], "L": [73, 80, 117, 125, 128, 137, 157, 167, 174, 218, 234, 267, 293, 307, 355]}, "dispersion_cm-1": {"(ζ, 0, 0)": {"ζ = 0": [0, 0, 0, 113, 113, 134, 163, 166, 178, 248, 276, 284, 292, 292, 327], "ζ = 1/8*": [30, 31, 62, 116, 124, 132, 158, 165, 182, 242, 256, 274, 292, 307, 327], "ζ = 1/4": [50, 64, 110, 121, 134, 137, 146, 163, 183, 228, 234, 269, 293, 314, 329], "ζ = 3/8*": [57, 94, 118, 126, 136, 141, 144, 158, 179, 225, 234, 265, 295, 314, 328], "ζ = 1/2": [58, 115, 117, 117, 134, 142, 149, 155, 178, 229, 234, 265, 296, 314, 325]}, "(ζ, ζ, 0)": {"ζ = 0": [0, 0, 0, 113, 113, 134, 163, 166, 178, 248, 276, 284, 292, 292, 327], "ζ = 1/6*": [56, 81, 116, 130, 134, 136, 142, 162, 181, 227, 228, 272, 296, 311, 323], "ζ = 1/4": [77, 108, 128, 129, 134, 144, 149, 155, 175, 219, 226, 267, 301, 305, 314], "ζ = 1/3*": [85, 125, 125, 127, 127, 151, 158, 163, 163, 220, 220, 263, 303, 305, 305], "ζ = 1/2": [58, 115, 117, 117, 134, 142, 149, 155, 178, 229, 234, 265, 296, 314, 325]}, "(0, 0, ζ)": {"ζ = 0": [0, 0, 0, 113, 113, 134, 134, 166, 248, 256, 276, 276, 286, 292, 292], "ζ = 1/8*": [17, 17, 33, 108, 108, 138, 138, 164, 243, 260, 275, 275, 286, 293, 293], "ζ = 1/4*": [34, 34, 65, 97, 97, 145, 145, 156, 237, 267, 275, 275, 285, 293, 293], "ζ = 3/8*": [48, 48, 87, 87, 93, 144, 149, 149, 233, 273, 275, 275, 282, 293, 293], "ζ = 1/2": [55, 55, 81, 81, 109, 133, 151, 151, 231, 275, 275, 277, 279, 293, 293]}}, "density_of_states": {"bin_width_cm-1": 20, "percent_of_modes": [0, 1, 2, 6, 6, 8, 11, 17, 8, 1, 2, 9, 2, 7, 7, 8, 5, 1]}, "mean_frequency_cm-1": 187, "mean_frequency_by_element_cm-1": {"Mg": 215, "As": 146}, "debye_temperature_of_the_mean_frequency_K": 359, "widest_gap_cm-1": 0, "zero_point_energy_meV_per_atom": 34.8, "vibrational_free_energy_meV_per_atom": {"50 K": 34, "100 K": 31, "200 K": 14, "298 K": -13, "600 K": -140, "1000 K": -367}, "vibrational_entropy_J_per_K_mol_atoms": {"50 K": 2.7, "100 K": 9.8, "200 K": 22.3, "298 K": 31.2, "600 K": 47.9, "1000 K": 60.5}, "isochoric_heat_capacity_J_per_K_mol_atoms": {"50 K": 6.1, "100 K": 14.5, "200 K": 21.1, "298 K": 23.1, "600 K": 24.5, "1000 K": 24.8}, "isochoric_specific_heat_at_298_K_J_per_g_K": 0.518, "mean_on_site_force_constant_N_per_m": {"Mg": 75, "As": 112}, "rms_displacement_along_one_axis_at_298_K_Å": {"Mg": 0.117, "As": 0.095}, "rms_displacement_along_one_axis_at_0_K_Å": {"Mg": 0.063, "As": 0.044}, "rms_displacement_by_axis_at_298_K_Å": {"Mg": {"c": 0.116, "perpendicular to c": 0.118}, "As": {"c": 0.094, "perpendicular to c": 0.096}}}, "ground_state": {"method": "r²SCAN", "program": "dft", "energy_above_hull_meV_per_atom": 31, "magnetic_order": "none"}, "notes_on_the_results": {"notes": ["The zone's boundary is listed only where a wave doubles the cell. The softest mode there has 77% of its kinetic energy on As and 23% on Mg, and moves the atoms mostly perpendicular to c.", "The spectrum has no gap wider than 6 cm⁻¹.", "The remaining notes are on the crystal's structure and ground state.", "The crystal lies 31 meV per atom above another structure of this formula, a measured one (COD 1011347) in space group Ia-3."]}, "run_times": {"this_property": ["r²SCAN single point, 23 runs: from 11 s (5 atoms, 288 k-points) to 53 s (10 atoms, 144 k-points) on 4 vCPUs (Intel Xeon), summing to 12 min.", "r²SCAN single point, 18 runs (20 atoms, 72 k-points): 11 to 42 s each on 16 vCPUs, summing to 7.7 min.", "r²SCAN DFPT permittivity and Born charges with their ground state (5 atoms, 196 k-points, 1,152-point k-mesh for the density and further k-points of its own for the field's response): 41 s on 4 vCPUs (AMD EPYC 9R45).", "phonopy, phonon spectrum and thermal properties from given force constants (5 atoms): 2 s on 4 vCPUs (AMD EPYC).", "phonopy, phonon density of states from given force constants (5 atoms): 1 s on 4 vCPUs (AMD EPYC).", "phonopy, phonon dispersion from given force constants (5 atoms): 1 s on 4 vCPUs (AMD EPYC).", "Together these used 2.9 vCPU-hours."]}}